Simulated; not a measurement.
{"formula": "Sc3HfFe8", "space_group": "R3m", "property": "Bader charges", "method": {"name": "r²SCAN, with Bader's analysis of the density", "program": "our DFT code", "known_error": "In our tests on over 100 crystals, our DFT code's and VASP's mean charges of an element differed by 0.01 e in the median, and by about 0.3 e at most, in perchlorates, where our DFT code's match a calculation with all the electrons."}, "notes": ["Sites are numbered by element in the order of the structure's list, and are given only where an element's atoms differ by 0.05 e or more.", "A Bader charge is not an oxidation state: in a salt it's usually smaller, and in an alloy it also counts how the atoms share the space.", "Our own script averages the atoms' charges, and gives any maximum of the density on a bond between two like atoms of a non-metal or metalloid to those atoms.", "Electrons between the atoms, as in an electride, count as an atom's unless the density has a maximum there.", "The values leave out spin–orbit coupling.", "The remaining notes are on the crystal's structure and ground state.", "r²SCAN can give a metal moments that are too large, or that the real one lacks, and can choose the wrong order."], "structure": {"cell": {"a": 4.974, "c": 24.364}, "sites": [["Sc", "3a", 0, 0, 0], ["Sc", "3a", 0, 0, 0.1244], ["Sc", "3a", 0, 0, 0.4985], ["Hf", "3a", 0, 0, 0.6241], ["Fe", "3a", 0, 0, 0.3118], ["Fe", "3a", 0, 0, 0.8117], ["Fe", "9b", 0.1661, 0.8339, 0.8956], ["Fe", "9b", 0.1671, 0.8329, 0.3945]], "relaxed_in": "r²SCAN", "starting_structure": "a calculated one from the Alexandria database"}, "values": {"mean_charges_e": {"Sc": 1.42, "Hf": 1.25, "Fe": -0.69}, "charges_of_unlike_sites_e": {"Fe1": -0.66, "Fe2": -0.71, "Fe3": -0.68, "Fe4": -0.7}, "mean_basin_volumes_Å3": {"Sc": 11.0, "Hf": 15.2, "Fe": 15.7}}, "ground_state": {"method": "r²SCAN", "program": "our DFT code", "energy_above_hull_meV_per_atom": 0, "magnetic_order": "ferrimagnetic"}, "run_times": {"this_property": ["Our DFT code, r²SCAN single point with Bader charges (12 atoms, 500 k-points, spin-polarised): 51 s on 16 vCPUs (AMD EPYC)."]}}